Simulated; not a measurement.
{"formula": "BaVAsO6", "space_group": "P312", "property": "large polarons", "method": {"name": "r²SCAN, by Fröhlich's model and Feynman's solution of it, from the band masses, the Born charges and the vibrations at Γ", "program": "dft", "known_error": "In our tests on six simple semiconductors and halides, the electrons' coupling lay within 20% of the value that follows from measurements in five (listed by Devreese, arXiv:cond-mat/0004497) and was half of it in CuCl (whose measured phonon we took from memory), and holes, edges of d or f bands and compounds of Pb, Bi or Po weren't tested."}, "notes": ["Spin–orbit coupling is left out. Where an edge is made of the levels of As, other than s levels, it can change that carrier's mass severalfold, and the other values change with the mass.", "Masses are in electron masses, at the polar phonons' energy from each band edge, and α is the Fröhlich coupling. The model leaves out short-range forces, which can trap a carrier whatever its α.", "Here k is in the reciprocal vectors of the cell that is given.", "The remaining notes are on the crystal's structure and ground state.", "The gap in r²SCAN is typically 20 to 30% too narrow, by our tests."], "caution": "Some of these results are doubtful; see the notes after them.", "structure": {"cell": {"a": 4.983, "c": 5.75}, "sites": [["Ba", "1a", 0, 0, 0], ["V", "1d", "1/3", "2/3", 0.5], ["As", "1f", "2/3", "1/3", 0.5], ["O", "6l", 0.3991, 0.0058, 0.6829]], "relaxed_in": "r²SCAN", "starting_structure": "a calculated one from the Alexandria database"}, "values": {"electron_frohlich_coupling": null, "electron_polaron_binding_meV": null, "electron_polaron_mass_m_e": null, "hole_frohlich_coupling": null, "hole_polaron_binding_meV": null, "hole_polaron_mass_m_e": null, "mean_longitudinal_polar_phonon_meV": null}, "ground_state": {"method": "r²SCAN", "program": "dft", "energy_above_hull_meV_per_atom": 83, "magnetic_order": "none"}, "notes_on_the_results": {"notes": ["A vibration at Γ is imaginary, at 77i cm⁻¹, so the crystal would distort. That vibration's kinetic energy is 47% As and 36% V.", "ε∞ is 4.38. What follows is for the undistorted crystal, and leaves out any vibration that stays imaginary with the long wave's own field. By the others, 1/ε∞ − 1/ε₀, as a mean over directions, is 0.266. The longitudinal polar modes that screen most lie between 1 and 89 meV. One mean stands for them only roughly. Of all this, only ε∞ counts as a value.", "Electrons, at Γ: the conductivity mass is 1.1, and α uses ⟨√m⟩² = 1.3. Summed over the polar modes, α is 16.86, and with a mean phonon of 13 meV the length √(ħ/2mω) is 15.3 Å. The polaron is bound by 420 meV, and its mass is 520. With the band's anisotropy, the coupling is taken to add to the polaron's mass as α = 13.34 would in a round band. By direction and band, the masses run from about 0.82 to 4.6 or more, so one mass stands for them only roughly. The polaron's binding and mass are unsure, since so strongly coupled a carrier may well trap itself and hop, which a large polaron's model doesn't describe. None of these numbers for the electrons counts as a value, since the crystal would distort.", "Holes, at Γ: the conductivity mass is 2.1, and α uses ⟨√m⟩² = 2.6. Summed over the polar modes, α is 12.19, and with a mean phonon of 23 meV the length √(ħ/2mω) is 8.1 Å. The polaron is bound by 421 meV, and its mass is 11000. With the band's anisotropy, the coupling is taken to add to the polaron's mass as α = 23.11 would in a round band. By direction and band, the masses run from about 0.96 to 4.9 or more, so one mass stands for them only roughly. The polaron's binding and mass are unsure, since so strongly coupled a carrier may well trap itself and hop, which a large polaron's model doesn't describe. Another valley at a point near k = (0.33, 0.33, 0.25), 0.11 eV further from the gap, is left out. None of these numbers for the holes counts as a value, since the crystal would distort.", "The remaining notes are on the crystal's structure and ground state.", "The crystal lies 83 meV per atom above another structure of this formula, one from the Materials Project in space group P2_1/c."]}, "run_times": {"this_property": ["r²SCAN DFPT Γ-point phonons, permittivity and Born charges with their ground state (9 atoms, 150 k-points, further k-points of its own for the field's response): 20 s on 16 vCPUs (Intel Xeon).", "r²SCAN single point with band energies, 4 runs (9 atoms, 81 k-points): from 8 s (bands at 6 k-points) to 19 s (bands at 56 k-points) on 4 vCPUs (Intel Xeon), summing to 48 s.", "Together these used 8.5 vCPU-minutes."]}}